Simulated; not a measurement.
{"material": "LiBi", "structure_type": "space group P4/mmm", "space_group": "P4/mmm (123)", "method": "Plane-wave PAW DFT, on a perfect, fully ordered crystal. r²SCAN, PBEsol and RPBE each relaxed it at 0 K within its space group, and searched its primitive cell for a lower electronic or magnetic state. Each keeps its own lattice. The main method is r²SCAN, whose lattice and moments any further method takes, with no such search. Spin–orbit coupling is left out unless it's named. The linearised Boltzmann equation was solved with harmonic phonons and their couplings from density-functional perturbation theory. It leaves out thermal expansion, anharmonicity, defects, and scattering by other electrons or by spins. A mean resistivity is that of the mean conductivity. A mean free path is the Fermi surface's ρλ over the resistivity, unless it's weighted by the current.", "lab_check": "This method missed its lab check. At room temperature the main method differed from the measured phonon-limited resistivities of 10 compounds by a factor of 1.6 on average (7 too low). Studies of one compound can differ by 70%. It differed from 16 less certain values, most of which include defects' resistance, by a factor of 1.9 on average (15 too low).", "conventional_cell_by_method": {"r²SCAN": {"a_A": 3.3302, "c_A": 4.3097}, "PBEsol": {"a_A": 3.3189, "c_A": 4.1925}, "RPBE": {"a_A": 3.3991, "c_A": 4.2962}}, "primitive_cell_in_r²SCAN": {"vectors_A": [[3.3302, 0.0, 0.0], [0.0, 3.3302, 0.0], [0.0, 0.0, 4.3097]], "fractional_sites": [["Li", 0.0, 0.0, 0.0], ["Bi", 0.5, 0.5, 0.5]]}, "by_method": {"r²SCAN": {"resistivity_uohm_cm": {"295 K": {"along a": 9.65, "along c": 24.6, "mean": 12.1}, "373 K": {"along a": 12.2, "along c": 31.3, "mean": 15.3}, "673 K": {"along a": 22.0, "along c": 56.9, "mean": 27.7}}, "at_295_K": {"mean_free_path_nm": {"along a": 8.72, "along c": 6.88}, "current_weighted_mean_free_path_nm": {"along a": 8.75, "along c": 7.82}}, "on_the_0_K_Fermi_surface": {"electron_phonon_coupling": 0.661, "transport_coupling": {"along a": 0.847, "along c": 0.671}, "log_mean_phonon_meV": 7.96, "squared_plasma_energy_eV2": {"along a": 97.4, "along c": 31.3}}}, "PBEsol": {"resistivity_uohm_cm": {"295 K": {"along a": 7.5, "along c": 19.3, "mean": 9.42}, "373 K": {"along a": 9.53, "along c": 24.6, "mean": 12.0}, "673 K": {"along a": 17.3, "along c": 44.7, "mean": 21.7}}, "at_295_K": {"mean_free_path_nm": {"along a": 11.2, "along c": 7.58}, "current_weighted_mean_free_path_nm": {"along a": 11.2, "along c": 8.78}}, "on_the_0_K_Fermi_surface": {"electron_phonon_coupling": 0.563, "transport_coupling": {"along a": 0.618, "along c": 0.633}, "log_mean_phonon_meV": 8.2, "squared_plasma_energy_eV2": {"along a": 92.2, "along c": 37.4}}}, "RPBE": {"resistivity_uohm_cm": {"295 K": {"along a": 10.4, "along c": 23.6, "mean": 12.8}, "373 K": {"along a": 13.2, "along c": 30.0, "mean": 16.2}, "673 K": {"along a": 23.7, "along c": 54.5, "mean": 29.2}}, "at_295_K": {"mean_free_path_nm": {"along a": 8.63, "along c": 6.5}, "current_weighted_mean_free_path_nm": {"along a": 8.8, "along c": 7.37}}, "on_the_0_K_Fermi_surface": {"electron_phonon_coupling": 0.644, "transport_coupling": {"along a": 0.762, "along c": 0.686}, "log_mean_phonon_meV": 7.49, "squared_plasma_energy_eV2": {"along a": 81.1, "along c": 33.3}}}, "r²SCAN with spin–orbit coupling": {"resistivity_uohm_cm": {"295 K": {"along a": 15.1, "along c": 40.3, "mean": 19.1}, "373 K": {"along a": 19.2, "along c": 51.3, "mean": 24.2}, "673 K": {"along a": 34.5, "along c": 92.8, "mean": 43.6}}, "at_295_K": {"mean_free_path_nm": {"along a": 7.02, "along c": 5.32}, "current_weighted_mean_free_path_nm": {"along a": 7.25, "along c": 5.98}}, "on_the_0_K_Fermi_surface": {"electron_phonon_coupling": 0.696, "transport_coupling": {"along a": 0.825, "along c": 0.69}, "log_mean_phonon_meV": 7.64, "squared_plasma_energy_eV2": {"along a": 62.2, "along c": 19.8}}}}, "mean_resistivity_at_295_K": {"range_across_methods_as_percent_of_their_mean": 72.0, "over_copper's_in_the_same_functional": {"r²SCAN": 7.29, "PBEsol": 5.81, "RPBE": 6.84, "r²SCAN with spin–orbit coupling": 11.5}}, "convergence_in_r²SCAN_at_295_K": {"meshes": {"electrons": [16, 16, 15], "phonons": [4, 4, 3], "scattering": [16, 16, 16]}, "compared_with": {"electrons": [24, 24, 20], "phonons": [6, 6, 5], "scattering": [24, 24, 24]}, "largest_change_of_the_resistivity_along_an_axis_percent": -0.9}, "run_times": ["r²SCAN relaxation of the crystal, with a search for lower electronic states, in the DFT code (2 atoms): 88 s on 32 vCPUs (Intel Xeon).", "PBEsol relaxation of the crystal, with a search for lower electronic states, in the DFT code (2 atoms): 32 s on 32 vCPUs (AMD EPYC 9755).", "RPBE relaxation of the crystal, with a search for lower electronic states, in the DFT code (2 atoms): 32 s on 32 vCPUs (AMD EPYC 9755).", "r²SCAN phonons and phonon-limited resistivity, in the DFT code, 2 runs (2 atoms): 367 to 434 s each on 32 vCPUs (AMD EPYC 9755, Intel Xeon).", "PBEsol phonons and phonon-limited resistivity, in the DFT code, 2 runs (2 atoms): 199 to 583 s each on 32 vCPUs (AMD EPYC 9755, Intel Xeon).", "RPBE phonons and phonon-limited resistivity, in the DFT code, 2 runs (2 atoms): 238 to 287 s each on 32 vCPUs (AMD EPYC, Intel Xeon).", "r²SCAN with spin–orbit coupling phonons and phonon-limited resistivity, in the DFT code, 2 runs (2 atoms): 406 to 1,367 s each on 32 vCPUs (AMD EPYC, Intel Xeon).", "r²SCAN phonons and phonon-limited resistivity, in the DFT code (2 atoms): 106 s on one H100."]}